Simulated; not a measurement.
{"formula": "Ti5Si3", "space_group": "P6_3/mcm", "property": "relaxed structure and ground state", "method": {"name": "vdW-DF-cx", "program": "VASP 6.6.1", "in_general": "The crystal is relaxed with density functional theory in VASP, a plane-wave PAW code, using vdW-DF-cx, a nonlocal van der Waals functional, with spin. DFT starts from a learned potential's guess (PET-MAD or PET-OMat) where that lies near the starting structure, and from the starting structure too where the guess goes far. A few collinear magnetic orders are tried wherever a moment survives, and the relaxation keeps the starting symmetry unless such an order lowers it. All this is at 0 K, for perfectly ordered crystals, without zero-point energy, spin–orbit coupling or a Hubbard U. VASP gives the energies, forces and stresses, and our own optimiser moves the atoms and the cell, with the stress corrected for the finite cutoff."}, "structure": {"cell": {"a": 7.424, "c": 5.079}, "sites": [["Ti", "4d", "1/3", "2/3", 0], ["Ti", "6g", 0.2491, 0, 0.25], ["Si", "6g", 0.6077, 0, 0.25]], "relaxed_in": "vdW-DF-cx", "starting_structure": "a measured one from the Crystallography Open Database", "before_relaxation": {"space_group": "P6_3/mcm", "cell": {"a": 7.465, "c": 5.162}, "sites": [["Ti", "4d", "1/3", "2/3", 0], ["Ti", "6g", 0.23, 0, 0.25], ["Si", "6g", 0.6, 0, 0.25]]}}, "values": {"volume_Å3_per_atom": 15.15, "density_g_per_cm3": 4.43, "formation_energy_eV_per_atom": -0.805, "band_gap_eV": 0.0, "magnetic_order": "none"}, "measured": ["Measured at an unlisted temperature: a = 7.465 Å and c = 5.162 Å (Journal of Metals 3, 772, 1951; COD 1541130). The relaxed volume is 2.7% smaller. In the measured cell, the relaxed fractional coordinates put every atom within 0.15 Å of its measured place."], "notes_on_the_results": {"notes": ["Relaxed Ti₅Si₃: space group P6_3/mcm, 16 atoms in the primitive cell, 15.15 Å³ per atom, 4.43 g/cm³", "Neighbours: Ti1 has 8 Ti (2 at 2.54 and 6 at 3.11 Å) and 6 Si at 2.62 Å. Ti2 has 5 Si (2 at 2.55, 1 at 2.66 and 2 at 2.75 Å) and 10 Ti (4 at 3.11, 4 at 3.14 and 2 at 3.20 Å). Si has 9 Ti at 2.55 to 2.75 Å. The shortest Si–Si distance is 3.00 Å.", "Formation energy: −0.805 eV per atom, from ω-Ti (space group P6/mmm; vdW-DF-cx puts this form 14 meV per atom lower than hcp Ti) and Si (space group Fd-3m).", "Magnetism: no moments. No lower state came from starting with parallel spins.", "Band gap (vdW-DF-cx): none, so it is a metal. The density of states at the Fermi level, averaged over about 0.1 eV, is 0.53 per eV per atom."]}, "run_times": {"this_calculation": ["VASP, vdW-DF-cx single point, 4 runs (16 atoms): from 73 s (175 k-points, light settings) to 2.9 min (216 k-points) on 32 vCPUs, summing to 8.0 min.", "The learned potential PET-OMat, finite-difference Hessian to precondition DFT's relaxation, 2 runs (16 atoms): 9 s each on 4 vCPUs (AMD EPYC).", "VASP, vdW-DF-cx relaxation, 2 runs (16 atoms): 4.0 min (96 k-points, 4 steps) and 5.9 min (216 k-points, 3 steps) on 32 vCPUs.", "VASP, vdW-DF-cx single point with band energies (16 atoms, 216 k-points, bands at 72 k-points): 14 min on 32 vCPUs (AMD EPYC).", "Together these used 17 vCPU-hours."]}}